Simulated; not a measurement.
{"formula": "Tl2PbTcBr8", "space_group": "P2/m", "property": "band gap", "method": {"name": "HSE06, without phonons or spin–orbit coupling", "program": "dft", "known_error": "In our one test on a magnet of a 4d or 5d metal HSE06's gap was about 2 eV wider than the measured one, and in 44 magnetic insulators of 3d metals it missed by 0.7 eV on average."}, "notes": ["Whether the gap is direct is judged in the zone of the magnetic cell, which is twice as large as the crystal's primitive cell and folds its bands.", "Spin–orbit coupling, which is left out, may change this gap.", "The remaining notes are on the crystal's structure and ground state.", "r²SCAN+rVV10 can choose the wrong magnetic order, or give one to a crystal that really has none."], "values": {"band_gap_eV": 1.75, "gap_type": "indirect", "least_direct_gap_eV": 1.84, "band_gap_with_spin_orbit_eV": null}, "structure": {"cell": {"a": 6.267, "b": 8.462, "c": 7.786, "beta": 87.39}, "sites": [["Tl", "2i", 0, 0.2681, 0], ["Pb", "1g", 0.5, 0, 0.5], ["Tc", "1h", 0.5, 0.5, 0.5], ["Br", "2m", 0.2294, 0, 0.1943], ["Br", "2n", 0.3228, 0.5, 0.2198], ["Br", "4o", 0.2455, 0.2893, 0.6159]], "relaxed_in": "r²SCAN+rVV10", "starting_structure": "a calculated one from the Alexandria database"}, "ground_state": {"method": "r²SCAN+rVV10", "program": "dft", "energy_above_hull_meV_per_atom": 107, "band_gap_eV": 1.2, "band_gap_with_spin_orbit_eV": 1.16, "magnetic_order": "antiferromagnetic"}, "notes_on_the_results": {"notes": ["HSE06 with spin–orbit coupling isn't set up here for magnets. The change that the coupling makes in r²SCAN+rVV10 would leave a gap of 1.71 eV, but what it does to this partly filled shell there needn't hold in HSE06."]}, "run_times": {"this_property": ["HSE06 single point with band energies (24 atoms, 12 k-points, bands at 7 k-points, spin-polarised): 1.9 min on 32 vCPUs (Intel Xeon)."]}}